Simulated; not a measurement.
{"title": "AlCl₃(g) → AlCl₂* + Cl*, at an adatom and the nearest rest atom (bare Al and bare Al) on AlN(0001)-2×2 with Al adatoms", "sort": "dissociative adsorption", "process": "epitaxy on AlN from the vapour, or its doping, pretreatment or contamination", "equation": "AlCl₃(g) → AlCl₂* + Cl*", "surface": "AlN(0001)-2×2 with Al adatoms: the face that ends in Al, with one adatom over a second-layer atom (the T4 site) and one rest atom in each 2×2 unit. It is clean. The site is an adatom and the nearest rest atom (Al and Al), which are bare. In the equation, * marks a group on the surface.", "molecules": ["aluminium trichloride"], "series": [{"series": "dissociative adsorption, as the reaction changes (crystal: AlN; face: (0001)-2×2 with metal adatoms; cover of the other sites: none; at an adatom and the nearest rest atom (bare Al and bare Al))", "what_changes": "the reaction", "here": "AlCl₃(g) → AlCl₂* + Cl*"}, {"series": "dissociative adsorption, as the crystal changes (reaction: AlCl₃(g) → AlCl₂* + Cl*; face: (0001)-2×2 with metal adatoms; cover of the other sites: none; site: an adatom and the nearest rest atom)", "what_changes": "the crystal", "here": "AlN, at an adatom and the nearest rest atom (bare Al and bare Al)"}, {"series": "dissociative adsorption, as the face changes (reaction: AlCl₃(g) → AlCl₂* + Cl*; crystal: AlN; cover of the other sites: none)", "what_changes": "the face", "here": "(0001)-2×2 with metal adatoms, at an adatom and the nearest rest atom (bare Al and bare Al)"}], "method": {"slab": "The slab has 8 atomic layers, and was built at the bulk's r²SCAN+rVV10 lattice constants. Its lowest two layers are held, as is the underside's ending of H on three dangling bonds in four and BF₃ on the fourth. The top's reconstruction and cover were chosen, and weren't tested against others. For this record DFT relaxed all but the 45 held atoms of the slab's 120 (Al₅₁B₃N₄₈H₉F₉), in a periodic cell of 10.75 by 10.75 Å at 120° (1.00 nm²) that is 27.5 Å high.", "dft": "Plane-wave PAW DFT in our DFT code, with a cutoff of 570 eV (around which the plane waves fade out), a 2×2 mesh of k-points shifted from Γ by 0.5 and 0.5 of a step, Gaussian smearing of 0.02 eV and a dipole correction. Each gas is one molecule in a box, at the same cutoff. Structures were converged on r²SCAN+rVV10's own forces, to 0.03 eV/Å unless a doubt says otherwise, by our optimiser, in which a learned potential only chooses the next point. Each energy is then a single point with a search for lower electronic states, magnetic ones included. The values in HSE06-D3(BJ), rev-vdW-DF2 and RPBE are such single points on r²SCAN+rVV10's structures, and not those methods' own minima or saddles. RPBE has no dispersion term, so can put a state that dispersion binds, as it does a large adsorbed molecule, far too high.", "search": "Paths were searched with the potential PET-MAD (PET-MAD-S 1.6, learned from r²SCAN without spin), with D3(BJ) added. From 2 choices of reacting atoms it relaxed 102 poses with the bonds half made, tried to climb from 10 of them to saddles, and drove the bonds from 26 other starts, and found 8 paths, repeats included. The choices were of these sorts: AlCl₂ goes to the Al adatom and Cl to the Al rest atom; AlCl₂ goes to the Al rest atom and Cl to the Al adatom. 2 of the lowest paths were then tried in DFT. The record gives one that runs downhill from the gas if there is one, and otherwise the lowest, preferring those without side reactions. Each saddle has a negative curvature in DFT, and was followed down on both sides. A lower path, or another reaction altogether, may exist. Any barrier between the gas and the path's start wasn't searched for in DFT.", "zero_point_terms": "They are harmonic, from the vibrations of 12 atoms at and around the reacting bonds, with all the others held. Each is for r²SCAN+rVV10's own states, and needn't suit a method whose value is between others.", "warnings": "The optimiser's points go through the program's interface for dynamics, which can warn of a trajectory's energy whenever the search jumps to an unrelated structure. A real change of electronic state at a given structure shows against its single point, and is then listed as a doubt."}, "known_errors": ["This sort of step missed our check against measurements. Against 3 measured activation energies of hydrides' and HCl's sticking on Si(001) and Ge(001), with zero-point terms added and the lowest of our mechanisms for each, r²SCAN+rVV10 was off by 0.33 eV on average (98% of their mean size), and too low in each. On the same structures the error was 0.26 eV (77%) in HSE06-D3(BJ), 0.21 eV (62%) in rev-vdW-DF2, 0.19 eV (57%) in RPBE. An apparent activation energy of sticking is only a rough measure of the saddle's energy from the gas.", "In 94 random steps of this kind, a second search with two to four times the tries found a path more than 0.1 eV lower, or one with no barrier, in 6, where barriers averaged 1.0 eV. Six slower ones hadn't ended, and neither search can find a mechanism that wasn't among its routes.", "On our structures, mostly of non-metals, VASP's single points repeated 133 of r²SCAN+rVV10's barriers to 0.008 eV on average (1% of their mean size), and 159 reaction energies to 0.012 eV (1%). A finer k-mesh moved such values by under 0.01 eV on average (under 1%), and by 0.17 eV at most.", "Energies are electronic ones, extrapolated to no smearing, with no zero-point, thermal or entropy terms and no spin–orbit coupling. They hold for this slab and coverage, and the slab's size wasn't varied for this case."], "doubts": ["Some of these results are doubtful; see the notes after them."], "reacting_bonds": {"site_and_mechanism": "AlCl₂ goes to the Al adatom and Cl to the Al rest atom", "bonds_to_form": ["Al121–Al119", "Cl122–Al3"], "bonds_to_break": ["Al121–Cl122"]}, "outcome": "One saddle was found on the path.", "values": [{"quantity": "barrier", "definition": "The energy of the saddle less that of the path's start.", "eV": {"r²SCAN+rVV10": 0.75, "HSE06-D3(BJ)": 0.81, "rev-vdW-DF2": 0.63, "RPBE": 0.56}, "agreement": "The slab's 3 methods with dispersion span 0.18 eV, or 24% of r²SCAN+rVV10's value.", "zero_point_term_to_add_eV": {"r²SCAN+rVV10": 0.0}}, {"quantity": "saddle's energy from the gas", "definition": "The energy of the saddle less that of the reactants apart. It's negative where the saddle lies below the gas's level.", "eV": {"r²SCAN+rVV10": -2.5, "HSE06-D3(BJ)": -2.89, "rev-vdW-DF2": -2.46, "RPBE": -1.66}, "agreement": "The slab's 3 methods with dispersion agree on the sign, and span 0.43 eV, or 17% of r²SCAN+rVV10's value. RPBE, without dispersion, has the same sign as r²SCAN+rVV10.", "zero_point_term_to_add_eV": {"r²SCAN+rVV10": 0.01}}, {"quantity": "reverse barrier, with further reactions", "definition": "The energy of the saddle less that of the path's end. It isn't that of the equation as written, since other bonds have changed too (in the path's end, Al119–Cl122 formed).", "eV": {"r²SCAN+rVV10": 0.71, "HSE06-D3(BJ)": 0.87, "rev-vdW-DF2": 0.62, "RPBE": 0.32}, "agreement": "The slab's 3 methods with dispersion span 0.25 eV, or 35% of r²SCAN+rVV10's value.", "zero_point_term_to_add_eV": {"r²SCAN+rVV10": -0.03}}, {"quantity": "adsorption energy", "definition": "The energy of the path's start less that of the reactants apart. It's negative where the gas binds, before it reacts. Only places near the reacting sites were searched.", "eV": {"r²SCAN+rVV10": -3.25, "HSE06-D3(BJ)": -3.7, "rev-vdW-DF2": -3.09, "RPBE": -2.23}, "agreement": "The slab's 3 methods with dispersion agree on the sign, and span 0.61 eV, or 19% of r²SCAN+rVV10's value. RPBE, without dispersion, has the same sign as r²SCAN+rVV10.", "zero_point_term_to_add_eV": {"r²SCAN+rVV10": 0.01}}, {"quantity": "reaction energy, with further reactions", "definition": "The energy of the path's end less that of the reactants apart. It's negative where the step releases energy. The product is the minimum in which this path ends, and may not be the lowest. It isn't that of the equation as written, since other bonds have changed too (in the path's end, Al119–Cl122 formed).", "eV": {"r²SCAN+rVV10": -3.21, "HSE06-D3(BJ)": -3.76, "rev-vdW-DF2": -3.08, "RPBE": -1.98}, "agreement": "The slab's 3 methods with dispersion agree on the sign, and span 0.68 eV, or 21% of r²SCAN+rVV10's value. RPBE, without dispersion, has the same sign as r²SCAN+rVV10.", "zero_point_term_to_add_eV": {"r²SCAN+rVV10": 0.04}}], "rate_constants": {"about": "log₁₀ of rates in s⁻¹ over one saddle at one site, by harmonic transition-state theory. Each takes its method's energies, and r²SCAN+rVV10's quantum vibrations of the atoms that the zero-point terms cover, with those under 50 cm⁻¹ raised to that. The spread is that of the methods with dispersion. It isn't the whole error, since tunnelling, other paths, anharmonic motion and the other atoms' entropy are left out. None is given where a barrier is too low for the theory, or from a molecule that the method binds by under 3kT. They haven't been checked against measurements, and aren't rates of growth or etching.", "tables": [{"of": "From the path's start over the saddle. The molecule can desorb instead, so this doesn't rank gases by how readily they react.", "rates": [{"celsius": 1100, "log10_per_second": {"r²SCAN+rVV10": 10.6, "HSE06-D3(BJ)": 10.3, "rev-vdW-DF2": 11.0, "RPBE": 11.3}, "spread_in_decades": 0.7}, {"celsius": 1350, "log10_per_second": {"r²SCAN+rVV10": 11.0, "HSE06-D3(BJ)": 10.8, "rev-vdW-DF2": 11.4, "RPBE": 11.6}, "spread_in_decades": 0.6}, {"celsius": 1600, "log10_per_second": {"r²SCAN+rVV10": 11.3, "HSE06-D3(BJ)": 11.1, "rev-vdW-DF2": 11.6, "RPBE": 11.8}, "spread_in_decades": 0.5}]}]}, "notes": ["The first search's path had its top at -2.50 eV from the reactants apart in r²SCAN+rVV10, and a saddle at which none of the step's bonds was clearly changing. So the search was repeated from another seed. That gave a path whose saddles and end reach -2.50 eV, and whose last energy, with any further reactions, is -3.21 eV. It was less sound or not clearly better, so this record gives the first. The first's last energy is -3.21 eV."], "states": {"about": "All of these are r²SCAN+rVV10's, unless a key names another method. An atom's number is its place in the cell, and a bonded neighbour is any atom within about 1.3 times the sum of the covalent radii, which at a saddle can be a mere contact. Energies count from the surface before the step, with any arriving gas far away. An imaginary wavenumber is from DFT's curvature along a direction that the optimiser's model gave, so its size is a lower limit. Bader's charges are left out where their basins were doubtful, and on a slab with covalent bonds between like atoms, where their signs can mislead. Löwdin's are on another scale, and are too positive by the electrons that their orbitals miss, as their mean shows. A slab's gap and edges are those of the whole thin slab at its k-points, surface states and underside included, so they aren't the material's own. Those points omit Γ, so they can overstate even the slab's gap, and serve only to compare states. Where a molecule has no bound empty level, its LUMO is a state of its box. The dipole is the whole cell's, and is positive where its positive end is on top.", "in_order": [{"state": "the surface before the step", "is": "a minimum", "bonded_neighbours_Å": {"Al3": "N17 1.86, N13 1.86, N15 1.86", "Al119": "Al4 2.53, Al6 2.53, Al1 2.53"}, "loewdin_charges_e": {"Al3": 1.2, "Al119": -0.07, "mean of all atoms": 0.03}, "gap_eV": {"r²SCAN+rVV10": 1.52, "HSE06-D3(BJ)": 1.89}, "band_edges_from_the_vacuum_eV": {"r²SCAN+rVV10": {"highest_filled": -4.49, "lowest_empty": -2.97}, "HSE06-D3(BJ)": {"highest_filled": -4.64, "lowest_empty": -2.75}}, "dipole_e_Å": 0.71}, {"state": "the arriving gas", "is": "a molecule of AlCl₃", "lengths_Å": {"Al121–Cl122": 2.07}, "bonded_neighbours_Å": {"Al121": "Cl123 2.07, Cl124 2.07, Cl122 2.07", "Cl122": "Al121 2.07"}, "bader_charges_e": {"Al121": 2.44, "Cl122": -0.81}, "loewdin_charges_e": {"Al121": 1.07, "Cl122": -0.28, "mean of all atoms": 0.06}, "homo_lumo_gap_eV": {"r²SCAN+rVV10": 6.51, "HSE06-D3(BJ)": 7.14}}, {"state": "the path's start", "is": "a minimum", "energy_eV": -3.25, "lengths_Å": {"Al121–Al119": 3.01, "Cl122–Al3": 6.56, "Al121–Cl122": 2.39}, "bonded_neighbours_Å": {"Al3": "N13 1.85, N15 1.85, N17 1.86", "Al119": "Cl122 2.35, Al4 2.63, Al1 2.64, Al6 2.65, Al121 3.01", "Al121": "Cl123 2.31, Cl124 2.38, Cl122 2.39, Al4 2.83, Al2 2.83, Al119 3.01, Al118 3.01", "Cl122": "Al119 2.35, Al121 2.39"}, "loewdin_charges_e": {"Al3": 1.18, "Al119": 0.1, "Al121": 0.57, "Cl122": -0.21, "mean of all atoms": 0.04}, "gap_eV": {"r²SCAN+rVV10": 0.95, "HSE06-D3(BJ)": 1.35}, "dipole_e_Å": 0.56, "other_bonds_since_the_reactants": "Al2–Al121, Al4–Al121, Al12–Cl123, Al118–Al121, Al118–Cl124 and Al119–Cl122 formed"}, {"state": "the saddle", "is": "a saddle", "energy_eV": -2.5, "lengths_Å": {"Al121–Al119": 2.78, "Cl122–Al3": 4.79, "Al121–Cl122": 3.9}, "angles_deg": {"Cl122–Al121–Al119": 32, "Al121–Cl122–Al3": 84}, "imaginary_wavenumber_per_cm": 20, "bonded_neighbours_Å": {"Al3": "N15 1.86, N17 1.86, N13 1.86", "Al119": "Cl122 2.11, Al6 2.57, Al1 2.73, Al121 2.78", "Al121": "Cl124 2.10, Cl123 2.26, Al4 2.64, Al119 2.78", "Cl122": "Al119 2.11"}, "loewdin_charges_e": {"Al3": 1.16, "Al119": 0.24, "Al121": 0.49, "Cl122": -0.26, "mean of all atoms": 0.04}, "gap_eV": {"r²SCAN+rVV10": 0.7, "HSE06-D3(BJ)": 1.05}, "dipole_e_Å": 0.22, "other_bonds_since_the_reactants": "Al4–Al121, Al12–Cl123 and Al119–Cl122 formed, and Al4–Al119 parted"}, {"state": "the path's end", "is": "a minimum", "energy_eV": -3.21, "lengths_Å": {"Al121–Al119": 2.58, "Cl122–Al3": 2.41, "Al121–Cl122": 4.51}, "bonded_neighbours_Å": {"Al3": "N15 1.87, N13 1.88, N17 1.88, Cl122 2.41", "Al119": "Cl122 2.23, Cl124 2.33, Al6 2.56, Al121 2.58, Al1 2.83", "Al121": "Cl123 2.23, Cl124 2.33, Al4 2.56, Al119 2.58, Al1 2.82", "Cl122": "Al119 2.23, Al3 2.41"}, "loewdin_charges_e": {"Al3": 1.08, "Al119": 0.36, "Al121": 0.36, "Cl122": -0.12, "mean of all atoms": 0.04}, "gap_eV": {"r²SCAN+rVV10": 1.46, "HSE06-D3(BJ)": 1.86}, "dipole_e_Å": 0.89, "other_bonds_since_the_reactants": "Al1–Al121, Al4–Al121, Al12–Cl123, Al119–Cl122 and Al119–Cl124 formed, and Al4–Al119 parted"}]}, "structures": {"about": "Positions in Å of the reacting groups and the atoms that hold them, with the vacuum along +z. The slab is periodic in its plane, so two bonded atoms may be printed a cell apart. The minima and saddles are r²SCAN+rVV10's.", "the path's start": "Al1 3.65 0.05 16.19; Al2 -1.82 -0.01 16.08; Al3 0.88 1.55 15.91; Al4 6.27 1.52 16.08; Al6 3.70 3.07 16.19; Al12 6.26 -1.58 16.04; N13 1.83 0.01 15.52; N15 -0.91 1.54 15.45; N17 1.85 3.10 15.56; Al118 -0.97 -1.42 18.14; Al119 4.63 1.55 18.14; Al121 7.40 0.41 18.42; Cl122 5.94 1.30 20.08; Cl123 6.25 -1.59 18.33; Cl124 8.91 -0.41 20.08", "the saddle": "Al1 3.60 0.06 16.18; Al2 -1.78 -0.03 16.16; Al3 0.87 1.56 15.92; Al4 6.24 1.55 16.09; Al6 3.58 3.07 16.15; Al12 6.28 -1.58 16.08; N13 1.82 0.01 15.48; N15 -0.93 1.54 15.46; N17 1.79 3.11 15.46; Al118 -0.82 -1.53 17.98; Al119 3.45 1.73 18.34; Al121 6.02 0.69 18.57; Cl122 2.74 1.85 20.32; Cl123 6.25 -1.56 18.38; Cl124 6.47 1.12 20.58", "the path's end": "Al1 3.63 0.08 16.14; Al2 -1.77 -0.05 16.17; Al3 0.86 1.55 16.07; Al4 6.24 1.55 16.07; Al6 3.59 3.07 16.07; Al12 6.29 -1.58 16.07; N13 1.81 0.02 15.53; N15 -0.92 1.54 15.51; N17 1.77 3.10 15.50; Al118 -0.85 -1.62 17.96; Al119 3.17 1.87 18.28; Al121 5.40 0.58 18.28; Cl122 0.99 1.49 18.47; Cl123 6.18 -1.50 18.47; Cl124 4.33 1.30 20.22"}, "notes_on_the_results": {"doubts": ["At the path's end both halves lie nearest to Al119, for the atoms' sizes. So one hasn't wholly moved to its own site, and the way on to there wasn't calculated.", "By the path's end, Al119–Cl122 formed too. The equation doesn't show that, and the energies include it.", "Another proposed path, which might be lower, came to nothing in DFT. A fragment took another site first.", "One of the potential's lowest adsorbed complexes reacted as DFT relaxed it, by this step or another, so there may be a way with no barrier, or a deeper well before the saddle.", "At the saddle none of the step's own bonds is clearly forming or breaking: each is either well beyond a bond's length or little changed by the unstable mode, in which Cl124 moves most. So it's either a very loose saddle or that of another motion on the way, such as a group's turning. Values that rest on it are this path's, and a better path may lie lower."]}, "run_times": ["relaxations with the learned potential PET-MAD and D3(BJ) (120 atoms): 37 s on 8 vCPUs (AMD EPYC).", "search for the step's paths with the learned potential PET-MAD and D3(BJ), 2 runs (124 atoms): 3,966 to 13,407 s each on 16 vCPUs (AMD EPYC, Intel Xeon).", "r²SCAN+rVV10 relaxation in our DFT code, with the learned potential PET-MAD choosing the steps, 5 runs (120 to 124 atoms): 107 to 1,348 s each on 16 vCPUs (AMD EPYC, Intel Xeon).", "r²SCAN+rVV10 single point in our DFT code, with a search for lower electronic states, 11 runs (120 to 124 atoms): 125 to 1,109 s each on 16 vCPUs (AMD EPYC, Intel Xeon).", "r²SCAN+rVV10 relaxation of a molecule in our DFT code, with the learned potential PET-MAD choosing the steps (4 atoms): 28 s on 8 vCPUs (Intel Xeon).", "r²SCAN+rVV10 single point of a molecule in our DFT code, with a search for lower electronic states (4 atoms): 38 s on 8 vCPUs (Intel Xeon).", "r²SCAN+rVV10 search for saddles and their ends in our DFT code, with the learned potential PET-MAD choosing the steps, 2 runs (124 atoms): 4,136 to 8,915 s each on 16 vCPUs (Intel Xeon).", "rev-vdW-DF2 single point of a molecule in our DFT code, with a search for lower electronic states (4 atoms): 29 s on 8 vCPUs (AMD EPYC 9755).", "RPBE single point of a molecule in our DFT code, with a search for lower electronic states (4 atoms): 13 s on 8 vCPUs (AMD EPYC 9755).", "HSE06-D3(BJ) single point of a molecule in our DFT code, with a search for lower electronic states (4 atoms): 20 s on 8 vCPUs (AMD EPYC 9755).", "rev-vdW-DF2 single point in our DFT code, with a search for lower electronic states (120 atoms): 75 s on 16 vCPUs (AMD EPYC).", "RPBE single point in our DFT code, with a search for lower electronic states (120 atoms): 62 s on 16 vCPUs (AMD EPYC).", "HSE06-D3(BJ) single point in our DFT code, with a search for lower electronic states (120 atoms): 38 s on one H100.", "rev-vdW-DF2 single points on 3 structures in our DFT code, with a search for lower electronic states, 2 runs (124 atoms): 261 to 997 s each on 16 vCPUs (AMD EPYC, Intel Xeon).", "RPBE single points on 3 structures in our DFT code, with a search for lower electronic states, 2 runs (124 atoms): 222 to 414 s each on 16 vCPUs (AMD EPYC, AMD EPYC 9755).", "HSE06-D3(BJ) single points on 3 structures in our DFT code, with a search for lower electronic states, 2 runs (124 atoms): 58 to 59 s each on one H100.", "r²SCAN+rVV10 force constants by finite differences in our DFT code, 7 runs (120 to 124 atoms): 541 to 1,853 s each on 16 vCPUs (AMD EPYC, Intel Xeon).", "r²SCAN+rVV10 force constants by finite differences in our DFT code (4 atoms): 107 s on 8 vCPUs (Intel Xeon).", "search for the lowest product with the learned potential PET-MAD and D3(BJ) (124 atoms): 283 s on 16 vCPUs (Intel Xeon)."]}